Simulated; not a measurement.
{"formula": "VTeO4", "space_group": "P2_1/c", "property": "lattice thermal conductivity", "of": {"temperature_K": 600}, "method": {"name": "the phonons' Boltzmann equation with three-phonon, four-phonon and isotope scattering but none by spins, and wave-like tunnelling between branches, on forces from r²SCAN+U+rVV10", "program": "The DFT code, phono3py 4.13 and FourPhonon 1.3, with our own scripts for the force constants", "known_error": "In our test of r²SCAN+rVV10 near 300 K on 14 crystals of layers or chains, and none of molecules, it was typically a factor of 1.4 from the measured value, and mostly too high. None of those was a metal or a magnet, or held hydrogen."}, "notes": ["The conductivity is a mean over directions, for the perfect lattice as it is at 0 K, whether or not that survives to this temperature.", "The force constants were fitted to the forces in 70 randomly displaced supercells, with Born charges found by perturbation theory with PBEsol+U, on the crystal as relaxed in that, with a U of 2.4 eV on V.", "Across weak bonds the value is the least sure: in three layered crystals, other random supercells moved it by 11 to 24%, and the ratio of the best direction to the worst by up to 37%.", "The forces are those of the ferromagnetic state that was calculated, at 0 K. Heat that the spins carry is left out, and so is their scattering of phonons. That scattering would lower the lattice's part, above all where the spins are disordered. In our test at 300 K, MnF₂, MnO and MnTe, and NiO and Fe₂O₃ with a U, came out at 0.7 to 1.4 times their measured conductivities, but Cr₂O₃ at 3.4 times.", "The strongest bonds set the cubic forces' share, which says little of a loosely held atom.", "The carriers' medians are weighted by the heat that each mode carries, and that of the free path needn't be the product of the other two. These medians follow whichever modes still carry the heat, so more scattering can raise them.", "The carriers' speed along a direction is only its part that way, and the figures that name no direction are of the mean.", "Branches are counted from the lowest at each wavevector.", "The phonons' mesh has 231 wavevectors, and a listed mode's share of the heat is that of all its equivalent wavevectors together. The modes nearest Γ also stand for the longer waves that the mesh misses, so their shares, and those of the lowest frequencies, depend on the mesh.", "Tunnelling between branches is in the conductivity, and is left out of the shares of the heat and of the medians.", "The heat capacity and the diffusivity too are the vibrations' alone.", "Wavevectors q are in the reciprocal axes of the conventional cell.", "The values leave out spin–orbit coupling.", "The remaining notes are on the crystal's structure and ground state.", "A real form can lie above another if it is made at high pressure or temperature. DFT can also misrank two forms, as r²SCAN puts rutile above anatase, and hcp Co above bcc.", "r²SCAN+U+rVV10 can choose the wrong magnetic order, or give one to a crystal that really has none.", "A U can give moments to a compound with one d electron that really has none, as it does the metal SrVO₃, and VO₂, whose ions really pair."], "caution": "The crystal's structure or ground state is in some doubt; see the notes after the results.", "structure": {"cell": {"a": 4.27, "b": 13.406, "c": 5.423, "beta": 91.14}, "sites": [["V", "4e", 0.1684, 0.1597, 0.1642], ["Te", "4e", 0.4538, 0.6096, 0.8558], ["O", "4e", 0.2118, 0.6638, 0.3266], ["O", "4e", 0.2465, 0.0797, 0.8762], ["O", "4e", 0.2939, 0.2223, 0.4835], ["O", "4e", 0.3169, 0.0466, 0.3704]], "relaxed_in": "r²SCAN+U+rVV10 (U = 1 eV on V)", "starting_structure": "a measured one from the Crystallography Open Database"}, "values": {"conductivity_W_per_m_K": 2.9, "conductivity_by_axis_W_per_m_K": {"a": 1.9, "b": 2.3, "c": 4.6}, "isotopically_pure_conductivity_W_per_m_K": 3.0, "conductivity_in_100_nm_grains_W_per_m_K": 2.4, "conductivity_by_axis_within_one_100_nm_grain_W_per_m_K": {"a": 1.7, "b": 1.9, "c": 3.7}, "frequency_below_which_heat_is_carried_in_100_nm_grains_cm-1": {"50%": 68, "90%": 394}, "percent_of_heat_by_the_lowest_three_branches_in_100_nm_grains": 48, "lattice_thermal_diffusivity_mm2_per_s": 1.0, "isochoric_heat_capacity_MJ_per_m3_K": 2.92, "heat_carriers": {"median_free_path_nm": 13, "median_speed_km_per_s": 2.4, "median_lifetime_ps": 5.0, "percent_of_heat_capacity_that_carries_half_the_heat": 1.1}, "heat_carriers_along_the_best_direction": {"median_speed_km_per_s": 2.4, "median_lifetime_ps": 5.7, "percent_of_heat_capacity_that_carries_half_the_heat": 0.54}, "heat_carriers_along_the_worst_direction": {"median_speed_km_per_s": 1.6, "median_lifetime_ps": 3.1, "percent_of_heat_capacity_that_carries_half_the_heat": 1.6}, "frequency_below_which_heat_is_carried_cm-1": {"50%": 61, "90%": 325}, "percent_of_heat_by_frequency_cm-1": {"0 to 100": 75, "100 to 200": 8, "200 to 300": 5, "300 to 400": 4, "400 to 500": 1, "500 to 600": 2, "600 to 700": 1, "over 700": 4}, "percent_of_heat_by_branch": {"1": 19, "2": 22, "3": 15, "4": 8, "5": 5, "6": 3, "7 to 72": 28}, "modes_that_carry_the_most_heat": [{"branch": 3, "at": "q = (0, 0, 1/7)", "equivalent_wavevectors": 2, "frequency_cm-1": 50, "speed_km_per_s": 5.2, "lifetime_ps": 17, "percent_of_heat": 4.4}, {"branch": 2, "at": "q = (0, 1/3, 0)", "equivalent_wavevectors": 2, "frequency_cm-1": 26, "speed_km_per_s": 3.1, "lifetime_ps": 36, "percent_of_heat": 3.4}, {"branch": 2, "at": "q = (0, 0, 1/7)", "equivalent_wavevectors": 2, "frequency_cm-1": 29, "speed_km_per_s": 3.0, "lifetime_ps": 30, "percent_of_heat": 2.7}, {"branch": 1, "at": "q = (0, 1/3, 0)", "equivalent_wavevectors": 2, "frequency_cm-1": 19, "speed_km_per_s": 2.3, "lifetime_ps": 42, "percent_of_heat": 2.2}, {"branch": 2, "at": "q = (0, 1/3, 1/7)", "equivalent_wavevectors": 4, "frequency_cm-1": 42, "speed_km_per_s": 3.0, "lifetime_ps": 14, "percent_of_heat": 2.1}, {"branch": 2, "at": "q = (1/11, 0, 0)", "equivalent_wavevectors": 2, "frequency_cm-1": 18, "speed_km_per_s": 3.7, "lifetime_ps": 19, "percent_of_heat": 1.9}, {"branch": 4, "at": "q = (0, 1/3, 1/7)", "equivalent_wavevectors": 4, "frequency_cm-1": 61, "speed_km_per_s": 3.8, "lifetime_ps": 7.2, "percent_of_heat": 1.6}, {"branch": 1, "at": "q = (0, 1/3, 1/7)", "equivalent_wavevectors": 4, "frequency_cm-1": 31, "speed_km_per_s": 2.9, "lifetime_ps": 12, "percent_of_heat": 1.6}], "heat_capacity_weighted_anharmonic_linewidth_percent_of_frequency": 3.2, "cubic_forces_at_classical_thermal_displacements_percent_of_harmonic": 21, "four_phonon_percent_of_heat_carrying_phonons_scattering": 12, "tunnelling_percent_of_conductivity": 17}, "ground_state": {"method": "r²SCAN+U+rVV10", "program": "dft", "energy_above_hull_meV_per_atom": 15, "magnetic_order": "ferromagnetic", "kind_of_order_is_decided_in_this_method": false}, "notes_on_the_results": {"notes": ["The conductivity would be 20% higher without four-phonon scattering, and 1% lower in the relaxation-time approximation.", "Our own correction for the longest sound waves, which phono3py's mesh samples poorly, gives 12% of the conductivity.", "The grains' walls are taken to scatter every phonon. The conductivity in grains includes 0.49 W/(m K) of tunnelling, which was calculated again with the walls' scattering added to the modes' widths. The values by axis within one grain include tunnelling.", "Tunnelling isn't calculated again for the mean values without four-phonon scattering and with one isotope of each element, but is held at 0.49 W/(m K).", "By the fitted force constants, the lowest optical mode at Γ is 59 cm⁻¹, with 54% of its kinetic energy on Te, 24% on O and 22% on V; and the lowest mode of the waves that double the cell, at q = (0, 1/2, 0), is 29 cm⁻¹, moving the atoms mostly along a, with 50% of its kinetic energy on Te, 27% on O and 23% on V. Under 40 cm⁻¹ the fit can be off by tens of cm⁻¹, and can hide a weak instability. A mode can be low because its atoms are heavy, so these shares needn't show which atom is held most loosely.", "A separate calculation of its harmonic spectrum, by frozen waves, found no imaginary mode at its own wavevectors.", "The remaining notes are on the crystal's structure and ground state.", "The crystal lies 15 meV per atom above another structure of this formula, one from the Materials Project in space group P2_1/c too but with its atoms arranged differently.", "The magnetic order is undecided, since the lowest states are too close to rank with confidence.", "The gap depends on the order: in r²SCAN+U+rVV10 and on the same k-points, another state, with opposed spins and no net moment, has a gap that is 0.13 eV wider."]}, "run_times": {"this_property": ["Drawing of randomly displaced supercells: 3 s on 4 vCPUs (AMD EPYC).", "r²SCAN+U+rVV10 single point, 74 runs (spin-polarised): from 16 s (96 atoms, 2 k-points) to 1.8 min (120 atoms, 2×2×2 k-mesh) on 16 vCPUs (AMD EPYC), summing to 43 min.", "PBEsol+U single point, 4 runs (24 atoms, spin-polarised): from 15 s (18 k-points, light settings) to 26 s (36 k-points) on 4 vCPUs (AMD EPYC), summing to 78 s.", "PBEsol+U search for the lowest filling of the orbitals, 2 runs (24 atoms, spin-polarised, light settings): 14 s (10 k-points) and 46 s (12 k-points) on 4 vCPUs (AMD EPYC).", "PBEsol+U relaxation, 2 runs (24 atoms, spin-polarised): 18 s (120 k-points, 2 steps) and 32 s (36 k-points, 11 steps) on 16 vCPUs (AMD EPYC).", "PBEsol+U single point with band energies, 3 runs (24 atoms, 120 k-points, spin-polarised): from 17 s (bands at 20 k-points) to 26 s (bands at 81 k-points) on 16 vCPUs (AMD EPYC), summing to 67 s.", "PBEsol+U DFPT permittivity and Born charges with their ground state (24 atoms, 60 k-points, further k-points of its own for the field's response, spin-polarised): 80 s on 16 vCPUs (AMD EPYC).", "phono3py and FourPhonon, phonon Boltzmann transport with three-phonon scattering and randomly sampled four-phonon processes, after a fit of force constants to given forces (24 atoms, 231 three-phonon q-points): 8.3 min on 16 vCPUs (AMD EPYC).", "Together these used 15 vCPU-hours."]}}